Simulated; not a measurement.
{"formula": "HfFePt2", "space_group": "P4/mmm", "property": "Bader charges", "method": {"name": "r²SCAN, with Bader's analysis of the density", "program": "our DFT code", "known_error": "In our tests on over 100 crystals, our DFT code's and VASP's mean charges of an element differed by 0.01 e in the median, and by about 0.3 e at most, in perchlorates, where our DFT code's match a calculation with all the electrons."}, "notes": ["A Bader charge is not an oxidation state: in a salt it's usually smaller, and in an alloy it also counts how the atoms share the space.", "Our own script averages the atoms' charges, and gives any maximum of the density on a bond between two like atoms of a non-metal or metalloid to those atoms.", "Electrons between the atoms, as in an electride, count as an atom's unless the density has a maximum there.", "The values leave out spin–orbit coupling.", "The remaining notes are on the crystal's structure and ground state.", "r²SCAN puts the magnetic metals Cr, Fe and Co too low in energy beside many of their compounds, so one that has been made can seem unstable, most of all where that element is among its competing phases.", "r²SCAN can give a metal moments that are too large, or that the real one lacks, and can choose the wrong order."], "values": {"mean_charges_e": {"Hf": 1.82, "Fe": 0.32, "Pt": -1.07}, "mean_basin_volumes_Å3": {"Hf": 11.8, "Fe": 11.7, "Pt": 19.1}}, "structure": {"cell": {"a": 3.952, "c": 3.952}, "sites": [["Hf", "1a", 0, 0, 0], ["Fe", "1c", 0.5, 0.5, 0], ["Pt", "2e", 0, 0.5, 0.5]], "relaxed_in": "r²SCAN", "starting_structure": "a calculated one from the Alexandria database"}, "ground_state": {"method": "r²SCAN", "program": "our DFT code", "energy_above_hull_meV_per_atom": 74, "magnetic_order": "ferromagnetic"}, "run_times": {"this_property": ["Our DFT code, r²SCAN single point with Bader charges (4 atoms, 3,456 k-points, spin-polarised): 65 s on 4 vCPUs (AMD EPYC)."]}}